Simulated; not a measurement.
{"formula": "Ti2MnPtSb2", "space_group": "R3m", "property": "magnetocrystalline anisotropy and orbital moments", "method": {"name": "r²SCAN with spin–orbit coupling, in the projected form, by second variation, summed by tetrahedra", "program": "dft", "known_error": "On 20 ferromagnetic metals in our tests, given their measured structures and orders, it had the measured easy direction for 16 and the anisotropy constant within a factor of two for 10, but another order can reverse its sign. r²SCAN has no unique form for spins that can tilt. On 60 random magnets with small cells, in the DFT code but with smearing, older PAW data and coarser k-meshes, the spin–orbit part in its multicollinear form, which we trust less, differed from the projected form's by a median of 21%, and had the other sign for 6. In the projected form, second variation came within 10% of self-consistent runs for 56 of the 58 of those that had both."}, "notes": ["With so heavy an element, second variation can be a third off a self-consistent result.", "The anisotropy is for 0 K, and includes the dipolar energy. We haven't tested the orbital moments against measurements.", "An element's sites are numbered as they come in the structure.", "The remaining notes are on the crystal's structure and ground state.", "r²SCAN can give a metal moments that are too large, or that the real one lacks, and can choose the wrong order."], "caution": "The crystal's structure or ground state is in some doubt; see the notes after the results.", "values": {"anisotropy_constant_MJ_per_m3": 0.61, "anisotropy_energy_meV_per_magnetic_atom": 0.44, "easy_axis": "c", "direction_is_clear_of_the_k_point_error": true, "spin_magnetisation_T": 0.1, "orbital_moments_μB": {"spins along c": {"Ti1": 0.011, "Ti2": -0.022, "Mn": 0.037}, "spins along a": {"Ti1": 0.003, "Ti2": -0.009, "Mn": 0.019}}}, "structure": {"cell": {"a": 4.331, "c": 21.316}, "sites": [["Ti", "3a", 0, 0, 0], ["Ti", "3a", 0, 0, 0.4942], ["Mn", "3a", 0, 0, 0.1206], ["Pt", "3a", 0, 0, 0.624], ["Sb", "3a", 0, 0, 0.2416], ["Sb", "3a", 0, 0, 0.751]], "relaxed_in": "r²SCAN", "starting_structure": "a calculated one, made by putting other elements into a structure from the Materials Project or the Crystallography Open Database and relaxing it with the learned potential PET-OMat"}, "ground_state": {"method": "r²SCAN", "program": "dft", "energy_above_hull_meV_per_atom": 11, "magnetic_order": "ferrimagnetic", "kind_of_order_is_decided_in_this_method": false}, "notes_on_the_results": {"notes": ["Spin–orbit coupling is added to the collinear state by second variation. In r²SCAN the spin moments within atomic spheres are Ti1 −0.39, Ti2 −0.91, Mn 2.49 μB. The magnetic atoms are taken to be those of Mn.", "The easy axis is c. Spins at right angles to it, along a, cost 0.44 meV per magnetic atom more, so K = 0.61 MJ/m³, to within about 0.02 from the k-points and how they are summed.", "In meV per magnetic atom, the energy along a less that along c is made of +0.41 from spin–orbit coupling in second variation with smearing, +0.03 from removing the smearing and +0.00 from the dipolar fields between the atoms (without a sample's shape). Half the change in each element's spin–orbit energy is Ti +0.04, Mn +0.06, Pt +0.35, Sb −0.08. That splits what two elements cause together equally between them, and would add up to the first part if second order were exact.", "Orbital moments are means over a site's atoms, projected on orthogonalised (Löwdin) atomic orbitals, in second variation, and positive where parallel to the atom's spin.", "The anisotropy field 2|K|/M would be 15.1 T and the hardness 8.66, but no field, magnetic hardness or energy product is given as a value where μ₀M is under 0.2 T.", "The dipolar part is summed over the spin density of the run without spin–orbit coupling. It leaves out each atom's field on itself, taking an atom to be all the points that lie nearest to it.", "In its projected form, r²SCAN sees the spin density only along the direction that is being tested, so a tilt of the spins away from that direction has no exchange field.", "The finest k-mesh has 3,136 points. The directions' energies are summed on it by tetrahedra, which have no smearing but converge more slowly with the k-mesh. The density, the spin and orbital moments and the elements' shares have a Gaussian smearing of 0.1 eV. The PAW data and the cutoff, of 627 eV, are the defaults of the DFT code.", "The remaining notes are on the crystal's structure and ground state.", "The magnetic order is undecided, since the lowest states are too close to rank with confidence."]}, "run_times": {"this_property": ["r²SCAN single point (6 atoms, 392 k-points, spin-polarised): 32 s on 4 vCPUs (Intel Xeon).", "NumPy and SciPy, dipolar sum over the spin density: 4 s on 4 vCPUs (Intel Xeon).", "r²SCAN single point with force-theorem magnetic anisotropy, continued from the converged state, 2 runs (6 atoms, 392 k-points, spin-polarised): 63 s and 3.7 min (3,136-point k-mesh for the non-self-consistent bands) on 4 vCPUs (Intel Xeon).", "Together these used 21 vCPU-minutes."]}}